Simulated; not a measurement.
{"formula": "CuP2O6", "space_group": "C2/c", "property": "magnetic ordering temperature, exchange couplings and magnons", "method": {"name": "r²SCAN+U (U = 3 eV on Cu) fit to collinear orders' energies, with a classical Monte Carlo", "program": "The DFT code and UppASD 6.0.2", "known_error": "Our tests had too few crystals with such spins to give its error."}, "notes": ["The couplings are from the energies of collinear orders, with the relaxed crystal held. 16 runs were made, in cells of up to 36 atoms. The k-meshes have 24 to 48 points.", "The magnons are from linear spin-wave theory without anisotropy.", "Without a U, this fit gave KCuF₃ five times its measured temperature, so with spins on Cu its temperatures may be far too high.", "The Curie–Weiss temperature is much rougher than an ordering temperature, and can have the wrong sign where couplings compete.", "A coupling's neighbours are the number of such pairs that an atom of its first site has, on average.", "With the same couplings, quantum spins S would have mean-field and Curie–Weiss temperatures (S + 1)/S times as large as these classical ones.", "With a U the couplings and magnons may still be too strong. Classical spins order too low, which can hide that in the temperature.", "The remaining notes are on the crystal's structure and ground state.", "A crystal with this formula and space group has been made, but this one began from another, predicted structure, and needn't have the same arrangement of atoms.", "In our tests on ten oxides and oxychlorides of divalent Cu, the gap in r²SCAN with a U missed measured ones by 0.4 eV on average, and was from 1.0 too narrow to 0.4 too wide.", "r²SCAN+U can choose the wrong magnetic order, or give one to a crystal that really has none."], "structure": {"cell": {"a": 9.913, "b": 8.856, "c": 4.957, "beta": 110.64}, "sites": [["Cu", "4e", 0, 0.1107, 0.25], ["P", "8f", 0.2143, 0.407, 0.2423], ["O", "8f", 0.1231, 0.08, 0.6462], ["O", "8f", 0.1483, 0.2556, 0.1827], ["O", "8f", 0.1527, 0.4928, 0.4584]], "relaxed_in": "r²SCAN+U (U = 3 eV on Cu)", "starting_structure": "a calculated one from the Materials Project"}, "values": {"neel_temperature_K": 0.91, "mean_field_temperature_K": 1.9, "curie_weiss_temperature_K": -2.2, "model_keeps_the_order": true, "magnon_bandwidth_meV": 1.1, "fastest_magnon_speed_km_per_s": 0.39, "slowest_magnon_speed_km_per_s": 0.23, "mean_spins_with_what_they_induce_μB": {"Cu": 1.0}, "chief_couplings": [{"pair": "Cu–Cu", "distance_Å": 3.16, "neighbours": 2, "spins": "opposed", "J_meV": -0.2}, {"pair": "Cu–Cu", "distance_Å": 5.3, "neighbours": 2, "spins": "opposed", "J_meV": -0.06}, {"pair": "Cu–Cu", "distance_Å": 6.65, "neighbours": 4, "spins": "parallel", "J_meV": -0.01}, {"pair": "Cu–Cu", "distance_Å": 6.74, "neighbours": 2, "spins": "opposed", "J_meV": 0.0}, {"pair": "Cu–Cu", "distance_Å": 7.17, "neighbours": 4, "spins": "parallel", "J_meV": 0.0}]}, "ground_state": {"method": "r²SCAN+U", "program": "dft", "energy_above_hull_meV_per_atom": 10, "magnetic_order": "antiferromagnetic"}, "notes_on_the_results": {"notes": ["They are fitted to E = −Σ J e·e over pairs of unit vectors, so a positive J favours parallel spins. There are 7 couplings, out to 7.3 Å, which take in those of longer bonds. Of the couplings, 2 are too small to tell from none, and taken as none. The fit misses the energies by 0.00 meV per spin, where those energies span 0.53 meV per spin.", "All of one atom's couplings add up to: Cu +0.49 meV. In such a sum each counts as positive where it favours this order. In the model, parallel spins lie 0.53 meV per spin above this order, with the structure held.", "In the model this order is stable against every small turn, so no spiral, canting or other order lies lower.", "The remaining notes are on the crystal's structure and ground state.", "The crystal lies 10 meV per atom above another structure of this formula, a measured one (COD 1007060) in space group C2/c too but with its atoms arranged differently."]}, "run_times": {"this_property": ["r²SCAN+U single point, 2 runs (18 atoms, 48 k-points, spin-polarised): 18 to 23 s each on 4 vCPUs (AMD EPYC).", "r²SCAN+U single point, 14 runs (36 atoms, spin-polarised): from 7 s (24 k-points) to 21 s (30 k-points) on 16 vCPUs (AMD EPYC), summing to 3.1 min.", "UppASD, classical Heisenberg Monte Carlo temperature scan with the model's ground state and spin waves (2 spins and 14 couplings per cell, supercells of some thousands of spins): 27 s on 16 vCPUs (Intel Xeon).", "Together these used 60 vCPU-minutes."]}}